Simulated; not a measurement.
{"material": "Al0.67Sc0.33N with La on 8.33% of the cation sites, as a (0001) film at -3% biaxial strain", "wanted": "its permittivity, stiffness and piezoelectric constants", "series": ["Wurtzites with 4 La on cation sites, in a cell of 48 formula units, as a film at -3% strain: the host changes", "Al0.67Sc0.33N with 4 X on cation sites, in a cell of 48 formula units, as a film at -3% strain: the element X changes", "Al0.67Sc0.33N with 4 La on cation sites, in a cell of 48 formula units, as a film: the strain changes", "Al0.67Sc0.33N with n La on cation sites, in a cell of 48 formula units, as a film at -3% strain: the number n changes"], "method": "Plane-wave PAW DFT in our DFT code, at 0 K, in a neutral periodic cell of 48 formula units, Al28Sc16La4N48, with a smooth cutoff centred at 570 eV (510 in HSE06). Structures were searched with the learned potential PET-MAD, and relaxed on the forces of r²SCAN+rVV10. The cations are in one fixed quasi-random arrangement. The film is a bulk cell with no surfaces, whose plane is held at this strain from the same composition's stress-free wurtzite phase (positive is tensile). Its height is free. Values in r²SCAN, PBEsol and LDA are each relaxed again in that functional, on its own lattice. Gaps are between the last filled and the first empty level on four k-points that include Γ, after a search for lower electronic states, and HSE06's are on the r²SCAN+rVV10 structures. Optical permittivities and Born charges are by perturbation theory, on k-points that our DFT code refines. The ions' harmonic response, the stiffness and the Berry phases are by finite differences on the k-point (¼, ¼, ¼).", "definitions": "Permittivities are relative and at fixed strain, stiffnesses are at fixed field, and piezoelectric constants are the proper ones. All are those of one domain, with no part from moving walls, hopping defects or a change of phase. Axis 3 is c, from a cation to the anion that it bonds along c, and the tensors are averaged about it. d33f = e33/C33 and e31f = e31 − e33·C13/C33 are a clamped film's, kt² = e33²/(e33² + ε₀·ε33·C33), and the sound speed is the longitudinal one at open circuit. Stiffnesses are the slopes of the stress in the strained state, and C13 is that of σ3. The effective polar frequency is that at which one vibration with all the Born charges' strength would give the ions' part of the permittivity. The shifts are means along axis 3, for a field or a strain along it, and linearity is tested only there. Coordinations are Hoppe's effective ones.", "known_errors": ["Mean errors of r²SCAN+rVV10 against measurements at room temperature, with marks that were set beforehand: undoped wurtzites' stiffness, 5% on 15 values (mark 10%); undoped wurtzites' piezoelectric constants, 17% on 6 values (mark 20%); undoped wurtzites' static permittivity, 8% on 5 values (mark 15%); AlScN's stiffness, 5% on 14 values (mark 10%) and 8% on 6 changes with doping (mark 50%); AlScN's piezoelectric constants e, 10% on 11 values (mark 20%) and 22% on 2 changes with doping (mark 50%); AlScN's piezoelectric constants d, 13% on 7 values (mark 30%); d33 in wurtzite alloys other than AlScN, 57% on 4 values (mark 30%), which misses; their gain in d33, 37% on 6 changes with doping (mark 50%); AlN alloys' coupling, 36% on 7 values (mark 30%) and 65% on 2 changes with doping (mark 50%), which misses; AlN alloys' sound speed, 6% on 5 values (mark 7%) and 20% on 3 changes with doping (mark 50%); AlN alloys' static permittivity, 19% on 8 values (mark 20%); wurtzites' optical permittivity, 12% on 11 values (mark 10%) and 37% on 5 changes with doping (mark 50%), which misses.", "For AlN and its alloys alone, the sizes were off by these amounts: static permittivity −35 to +15% (9 values); constants e −13 to +24% (14 values); constants d −22 to +28% (9 values); coupling −4 to +94% (7 values); stiffness −16 to +14% (19 values); optical permittivity −6 to −3% (3 values).", "Most alloys' measured values are films' or resonators', and laboratories differ by up to about half, so that error may not all be the method's. Strained films, GaN's piezoelectric constants and hosts other than AlN, GaN and ZnO weren't checked against measurements.", "Against denser k-meshes, in three alloys, the semilocal permittivities, stiffnesses and e33 moved by 0.2% at most, and the shears' e by under 2%.", "In 8 polar cells VASP, along our DFT code's patterns of shifts, differed on average by 12.6% in the ions' part of ε33, 1.2% in e33 and 0.3% in C33.", "In 12 nitride alloys, the standard deviation between two or three quasi-random arrangements was 0 to 8% in e33, 1 to 12% in d33f and 0 to 5% in ε33."], "phases": {"wurtzite": {"static_permittivity_33": {"r²SCAN+rVV10": 13.88, "r²SCAN": 13.86, "PBEsol": 14.8, "LDA": 14.71}, "static_permittivity_11": {"r²SCAN+rVV10": 11.31, "r²SCAN": 11.28, "PBEsol": 12.01, "LDA": 11.93}, "optical_permittivity_33": {"r²SCAN+rVV10": 5.59, "r²SCAN": 5.55, "PBEsol": 6.13, "LDA": 6.11}, "optical_permittivity_11": {"r²SCAN+rVV10": 5.49, "r²SCAN": 5.45, "PBEsol": 6.01, "LDA": 6.0}, "e33_C_per_m2": {"r²SCAN+rVV10": 1.72, "r²SCAN": 1.63, "PBEsol": 1.84, "LDA": 1.98}, "e31_C_per_m2": {"r²SCAN+rVV10": -0.69, "r²SCAN": -0.68, "PBEsol": -0.69, "LDA": -0.7}, "e15_C_per_m2": {"r²SCAN+rVV10": -0.71, "r²SCAN": -0.68, "PBEsol": -0.72, "LDA": -0.76}, "d33f_pm_per_V": {"r²SCAN+rVV10": 6.65, "r²SCAN": 6.3, "PBEsol": 7.67, "LDA": 7.96}, "e31f_C_per_m2": {"r²SCAN+rVV10": -1.49, "r²SCAN": -1.43, "PBEsol": -1.6, "LDA": -1.7}, "thickness_coupling_kt2_percent": {"r²SCAN+rVV10": 8.5, "r²SCAN": 7.7, "PBEsol": 9.7, "LDA": 10.8}, "C33_GPa": {"r²SCAN+rVV10": 259, "r²SCAN": 259, "PBEsol": 240, "LDA": 249}, "C11_GPa": {"r²SCAN+rVV10": 269, "r²SCAN": 271, "PBEsol": 253, "LDA": 261}, "C12_GPa": {"r²SCAN+rVV10": 152, "r²SCAN": 151, "PBEsol": 145, "LDA": 151}, "C13_GPa": {"r²SCAN+rVV10": 121, "r²SCAN": 119, "PBEsol": 118, "LDA": 125}, "C44_GPa": {"r²SCAN+rVV10": 61, "r²SCAN": 62, "PBEsol": 57, "LDA": 58}, "sound_speed_along_c_km_per_s": {"r²SCAN+rVV10": 8.49, "r²SCAN": 8.46, "PBEsol": 8.21, "LDA": 8.32}, "gap_eV": {"r²SCAN+rVV10": 2.98, "r²SCAN": 3.0, "PBEsol": 2.6, "LDA": 2.57, "HSE06": 3.82}, "lattice_constants_A": {"r²SCAN+rVV10": [3.229, 5.261], "r²SCAN": [3.234, 5.274], "PBEsol": [3.233, 5.248], "LDA": [3.208, 5.199]}, "what_explains_them_in_r²SCAN+rVV10": {"c_over_a": 1.629, "mean_u": 0.3824, "least_and_most_buckling_of_a_column_A": [0.31, 0.78], "volume_per_cation_site_A3": 23.76, "density_g_per_cm3": 3.935, "by_element": {"Al": {"coordination": 4.0, "bond_A": 1.897, "bader_charge_e": 2.49, "born_charge_11_33_e": [2.65, 2.73], "shift_against_N_pm_per_MV_per_cm": 0.27, "shift_against_N_pm_per_percent_of_strain": 0.64}, "Sc": {"coordination": 4.0, "bond_A": 2.072, "bader_charge_e": 1.86, "born_charge_11_33_e": [3.11, 3.26], "shift_against_N_pm_per_MV_per_cm": 0.46, "shift_against_N_pm_per_percent_of_strain": 1.99}, "La": {"coordination": 4.0, "bond_A": 2.316, "bader_charge_e": 1.78, "born_charge_11_33_e": [3.86, 3.92], "shift_against_N_pm_per_MV_per_cm": 0.4, "shift_against_N_pm_per_percent_of_strain": 1.61}, "N": {"coordination": 3.6, "bond_A": 1.948, "bader_charge_e": -2.22, "born_charge_11_33_e": [-2.91, -3.01]}}, "mean_stress_in_the_plane_GPa": -8.5, "effective_polar_frequency_11_33_per_cm": [548, 475], "ions'_part_of_the_permittivity_33": {"linear": 8.29, "between fields of ±1 MV/cm": 8.28}, "with_the_ions_clamped": {"e33_C_per_m2": -0.73, "C33_GPa": 384}, "ions'_part_of_e33_C_per_m2": {"linear": 2.45, "between strains of ±0.5%": 2.46}}}}, "changes": {"from": "Al0.67Sc0.33N with La on 8.33% of the cation sites, as a (0001) film at 0% biaxial strain", "the wurtzite phase's static permittivity along c": {"r²SCAN+rVV10": -1.23, "r²SCAN": -1.28, "PBEsol": -1.41, "LDA": -1.3, "methods_agree_on_the_sign": "yes"}, "the wurtzite phase's e33, in C/m²": {"r²SCAN+rVV10": -0.68, "r²SCAN": -0.69, "PBEsol": -0.71, "LDA": -0.68, "methods_agree_on_the_sign": "yes"}, "the wurtzite phase's d33 with its plane clamped, in pm/V": {"r²SCAN+rVV10": -4.57, "r²SCAN": -4.62, "PBEsol": -5.49, "LDA": -5.15, "methods_agree_on_the_sign": "yes"}, "the wurtzite phase's thickness coupling kt², in %": {"r²SCAN+rVV10": -8.2, "r²SCAN": -8.2, "PBEsol": -9.2, "LDA": -8.9, "methods_agree_on_the_sign": "yes"}, "the wurtzite phase's C33, in GPa": {"r²SCAN+rVV10": 46, "r²SCAN": 46, "PBEsol": 47, "LDA": 46, "methods_agree_on_the_sign": "yes"}}, "r²SCAN+rVV10_structure_of_the_wurtzite_phase": {"cell_A": [[9.688, 0.0, 0.0], [0.0, 11.187, 0.0], [0.0, 0.0, 10.522]], "fractional_positions": {"Al": "0.9962 0.0101 0.9952; 0.1593 0.2376 0.0164; 0.9967 0.1538 0.2520; 0.9959 0.9969 0.4944; 0.1580 0.2431 0.4948; 0.9985 0.1439 0.7432; 0.1661 0.9321 0.2470; 0.9995 0.4961 0.5149; 0.9965 0.6704 0.7470; 0.1625 0.9192 0.7487; 0.3386 0.1702 0.2596; 0.5094 0.4087 0.2724; 0.5095 0.2428 0.4969; 0.3298 0.4933 0.0245; 0.4963 0.7662 0.9946; 0.5091 0.9245 0.2520; 0.5096 0.7551 0.4989; 0.4980 0.9139 0.7370; 0.8343 0.2389 0.0101; 0.6660 0.1634 0.2547; 0.6733 0.9956 0.4968; 0.8350 0.2333 0.4999; 0.6702 0.1494 0.7400; 0.8259 0.9289 0.2466; 0.6733 0.5046 0.5041; 0.8355 0.7540 0.5192; 0.6665 0.6847 0.7359; 0.8352 0.9220 0.7417", "Sc": "0.1679 0.4018 0.2417; 0.9940 0.5002 0.0217; 0.1654 0.7569 0.9694; 0.1780 0.7557 0.5263; 0.3209 0.9991 0.0125; 0.4919 0.2523 0.9954; 0.3351 0.9970 0.4729; 0.3332 0.1480 0.7377; 0.4982 0.4143 0.7192; 0.3420 0.6818 0.2240; 0.3334 0.5036 0.4745; 0.3572 0.6655 0.7623; 0.6614 0.0035 0.9903; 0.8323 0.4037 0.2673; 0.8285 0.7674 0.9793; 0.6633 0.6817 0.2654", "La": "0.1804 0.4031 0.7726; 0.0059 0.6985 0.2686; 0.8264 0.3962 0.7526; 0.6400 0.5173 0.0079", "N": "0.9956 0.9980 0.1826; 0.1649 0.2195 0.1946; 0.9970 0.1582 0.4323; 0.1497 0.4065 0.4480; 0.0017 0.9866 0.6768; 0.1522 0.2192 0.6718; 0.9985 0.1720 0.9346; 0.1708 0.4047 0.0079; 0.9960 0.5010 0.2136; 0.1860 0.7884 0.1611; 0.9981 0.6648 0.4887; 0.1471 0.9147 0.4243; 0.0048 0.5134 0.6939; 0.1685 0.7523 0.7300; 0.9902 0.6617 0.9302; 0.1501 0.9378 0.9243; 0.3411 0.0069 0.2220; 0.5040 0.2511 0.2030; 0.3351 0.1824 0.4399; 0.5184 0.4074 0.4542; 0.3288 0.9758 0.6734; 0.5154 0.2317 0.6765; 0.3158 0.1682 0.9392; 0.4545 0.4145 0.9151; 0.3558 0.4914 0.2062; 0.5097 0.7756 0.1711; 0.3474 0.6860 0.4277; 0.5228 0.9105 0.4303; 0.3375 0.5145 0.6639; 0.5093 0.7612 0.6745; 0.3490 0.6536 0.9702; 0.4819 0.9174 0.9193; 0.6639 0.0081 0.1928; 0.8334 0.2270 0.1914; 0.6695 0.1589 0.4364; 0.8340 0.4069 0.4751; 0.6643 0.9901 0.6832; 0.8363 0.2027 0.6736; 0.6737 0.1756 0.9226; 0.8305 0.4001 0.9812; 0.6613 0.5014 0.2315; 0.8133 0.7761 0.1749; 0.6774 0.6710 0.4614; 0.8355 0.9127 0.4362; 0.6570 0.5255 0.6861; 0.8357 0.7595 0.6988; 0.6472 0.7014 0.9122; 0.8423 0.9407 0.9199"}}, "run_times": ["one phase's search with PET-MAD, and its r²SCAN+rVV10 relaxations in our DFT code, 2 runs (96 atoms): 187 to 285 s each on 8 vCPUs (AMD EPYC).", "one phase's r²SCAN+rVV10 relaxations in our DFT code as a clamped film, with starts and steps from PET-MAD (96 atoms): 177 s on 8 vCPUs (Intel Xeon).", "r²SCAN+rVV10 relaxations and responses to fields and strains, for 1 phase, in our DFT code (96 atoms): 636 s on 16 vCPUs (AMD EPYC 9R45).", "the phases relaxed again in r²SCAN, in our DFT code, with steps from PET-MAD (96 atoms): 85 s on 8 vCPUs (Intel Xeon).", "r²SCAN relaxations and responses to fields and strains, for 1 phase, in our DFT code (96 atoms): 487 s on 16 vCPUs (AMD EPYC).", "the phases relaxed again in PBEsol, in our DFT code, with steps from PET-MAD (96 atoms): 72 s on 8 vCPUs (Intel Xeon).", "PBEsol relaxations and responses to fields and strains, for 1 phase, in our DFT code (96 atoms): 749 s on 16 vCPUs (AMD EPYC 9755).", "the phases relaxed again in LDA, in our DFT code, with steps from PET-MAD (96 atoms): 76 s on 8 vCPUs (Intel Xeon).", "LDA relaxations and responses to fields and strains, for 1 phase, in our DFT code (96 atoms): 601 s on 16 vCPUs (Intel Xeon Platinum 8488C).", "HSE06 single points in our DFT code, with a search for lower electronic states (96 atoms): 444 s on 16 vCPUs (Intel Xeon Platinum 8259CL)."]}